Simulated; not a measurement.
{"formula": "K3NaTl2Br6", "space_group": "C2/m", "property": "orbital make-up of the electronic states", "method": {"name": "r²SCAN+rVV10, with Löwdin's projections of the states", "program": "our DFT code", "known_error": "In our tests on 61 crystals, our DFT code and VASP agreed within 0.05 eV on a centre and 1 point on a share nine times in ten, but another choice of orbitals often changes a share by 10 to 60% of itself, and typically moves a centre by 0.1 eV, or by 0.3 for an early metal's d and 0.7 for a metal's p."}, "notes": ["Our DFT code projects the states on free atoms' orbitals, made orthogonal by Löwdin's method, and our own script averages over energy, so counts and shares are approximate.", "A shell's centre is the mean energy of the middle 80% of its filled states, over all its element's atoms, and its marks are the means around their 10% and 90% points. Its count includes its share of the bonds, so a formally empty shell has one too.", "Energies are from the valence-band top, and states are counted down to −17 eV. A shell may have gaps between its marks, so its centre is a mean and needn't be a level. Weight in a distant band can pull a mark far out, and the centre too.", "The shares of the highest filled and the lowest empty state are means over any states that are degenerate with them. Those within 0.3 eV can differ, since a flatter band nearby can outweigh that state.", "The rest of the states lies in shells that aren't named, such as most elements' outer s, or in no orbital, as between the atoms. Most metals' empty p shells aren't projected on, so their neighbours' counts and shares take in part of that weight.", "These states are calculated without spin–orbit coupling, which would split Br 4p and Tl 6p.", "The remaining notes are on the crystal's structure and ground state.", "Without spin–orbit coupling, the gap in r²SCAN+rVV10 of a halide of Tl or Pb is typically about 10% too narrow.", "With spin–orbit coupling a gap in r²SCAN+rVV10 is usually too narrow, so it needn't be nearer the real one than the gap without."], "values": {"filled_shells": {"K 3p": {"electrons_per_atom": 6.0, "centre_eV": -12.28, "lower_mark_eV": -12.4, "upper_mark_eV": -12.2}, "Tl 6s": {"electrons_per_atom": 1.9, "centre_eV": -3.24, "lower_mark_eV": -4.3, "upper_mark_eV": -0.1}, "Tl 6p": {"electrons_per_atom": 0.8, "centre_eV": null, "lower_mark_eV": null, "upper_mark_eV": -1.4}, "Br 4p": {"electrons_per_atom": 5.6, "centre_eV": -1.42, "lower_mark_eV": -2.3, "upper_mark_eV": -0.7}}, "shares_within_0.3_eV_of_the_valence_band_top_percent": {"Br 4p": 70, "Tl 6s": 28, "the rest": 2}, "shares_within_0.3_eV_of_the_conduction_band_bottom_percent": {"Tl 6p": 62, "Br 4p": 6, "the rest": 32}, "shares_of_the_highest_filled_state_percent": {"Br 4p": 71, "Tl 6s": 27, "the rest": 1}, "shares_of_the_lowest_empty_state_percent": {"Tl 6p": 58, "Br 4p": 5, "the rest": 37}}, "structure": {"cell": {"a": 7.974, "b": 13.785, "c": 7.865, "beta": 109.82}, "sites": [["K", "2a", 0, 0, 0], ["K", "4g", 0, 0.3268, 0], ["Na", "2d", 0, 0.5, 0.5], ["Tl", "4h", 0, 0.1644, 0.5], ["Br", "4i", 0.2705, 0, 0.7468], ["Br", "8j", 0.2375, 0.3432, 0.7437]], "relaxed_in": "r²SCAN+rVV10", "starting_structure": "a calculated one from the Alexandria database"}, "ground_state": {"method": "r²SCAN+rVV10", "program": "our DFT code", "energy_above_hull_meV_per_atom": 26, "magnetic_order": "none"}, "notes_on_the_results": {"notes": ["Part of Tl 6p lies far down, among the s bands, which pull its lower mark down to −13.7 eV, and can pull its centre too, which comes out at −3.60 eV, so neither is given as a value.", "The highest energy at which K 3p holds most of the states is −12.15 eV, and the next band begins 2.40 eV above that."]}, "run_times": {"this_property": ["Our DFT code, r²SCAN+rVV10 single point with density of states (12 atoms, 4×4×4 k-mesh, 648-point k-mesh for the density of states): 44 s on 16 vCPUs (Intel Xeon)."]}}